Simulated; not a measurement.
{"formula": "SnTcBr6", "space_group": "C2/m", "property": "magnetic ground state among collinear orders", "method": {"name": "r²SCAN+rVV10", "program": "dft", "known_error": "On insulators without a U in our tests, it told rightly whether a magnet has a net moment or is an antiferromagnet in 124 of 135, missed measured ordered moments by 0.4 μB on average, and gave an order to 9 of 22 that really have none. Its competing phases and elements may have used any of our builds. Put on one zero, their energies agreed within 0.13 meV per atom in nine of ten, but about one magnetic run in fifty ended in another state."}, "notes": ["The moments are spins alone, and a site's is that within a sphere whose radius is about 0.4 of its atom's shortest bond. That holds only a third to three quarters of a 4d or 5d ion's spin.", "A label such as Br1 counts that element's sites, in the structure's order.", "The values with spin–orbit coupling rest on a further run, with no atom moved and the spins started along c. All the others leave it out.", "Without a U, the gap in r²SCAN+rVV10 of a compound with moments on an open d shell can be several times too narrow."], "caution": "Some of these results are doubtful; see the notes after them.", "values": {"magnetic_order": "antiferromagnetic", "kind_of_order_is_decided_in_this_method": true, "net_moment_μB_per_formula_unit": 0.0, "site_moments_μB": {"Tc": [2.09, -2.09], "Br1": [0.05, -0.05]}, "with_spin_orbit": {"sizes_of_spin_moments_μB": {"Tc": 2.08}}, "without_it_on_the_same_k_points": {"sizes_of_spin_moments_μB": {"Tc": 2.09}}, "list_of_orders": [{"order": "the ground state's order (spins opposed in all of the Tc–Tc pairs at 6.55 Å and all at 6.67 Å)", "energy_meV_per_magnetic_atom": -31}, {"order": "spins opposed in half of the Tc–Tc pairs at 6.55 Å and none at 6.67 Å", "energy_meV_per_magnetic_atom": -27}, {"order": "spins opposed in none of the Tc–Tc pairs at 6.55 Å and all at 6.67 Å", "energy_meV_per_magnetic_atom": -25}, {"order": "spins opposed in all of the Tc–Tc pairs at 6.55 Å and none at 6.67 Å", "energy_meV_per_magnetic_atom": -8.9}, {"order": "parallel spins", "energy_meV_per_magnetic_atom": 0}]}, "structure": {"cell": {"a": 6.802, "b": 11.162, "c": 6.67, "beta": 106.45}, "sites": [["Sn", "2a", 0, 0, 0], ["Tc", "2d", 0, 0.5, 0.5], ["Br", "4i", 0.2527, 0, 0.7196], ["Br", "8j", 0.2076, 0.3385, 0.7298]], "relaxed_in": "r²SCAN+rVV10", "starting_structure": "a calculated one from the Alexandria database"}, "ground_state": {"method": "r²SCAN+rVV10", "program": "dft", "energy_above_hull_meV_per_atom": 34}, "notes_on_the_results": {"notes": ["By their coarse meshes of k-points, the list's energies can be several meV off.", "Spins are opposed in all of the Tc–Tc pairs at 6.54 Å and in all at 6.67 Å. With its spins parallel, the net moment is 3.00 μB per formula unit, which counts the spin outside the spheres too.", "This is the lowest state found from 11 collinear starts. The list's distances and energies, per Tc, are from rougher runs with fewer k-points, on the structure relaxed from parallel spins. With the two compared states relaxed and with the full k-points, this state lies 31 meV per Tc below parallel spins. The list leaves out further states, from +0.4 up."]}}